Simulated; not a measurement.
{"formula": "NbCu3Zn2", "space_group": "P4/mmm", "property": "orbital make-up of the electronic states", "method": {"name": "r²SCAN, with Löwdin's projections of the states", "program": "our DFT code", "known_error": "In our tests on 61 crystals, our DFT code and VASP agreed within 0.05 eV on a centre and 1 point on a share nine times in ten, but another choice of orbitals often changes a share by 10 to 60% of itself, and typically moves a centre by 0.1 eV, or by 0.3 for an early metal's d and 0.7 for a metal's p."}, "notes": ["Our DFT code projects the states on free atoms' orbitals, made orthogonal by Löwdin's method, and our own script averages over energy, so counts and shares are approximate.", "A shell's centre is the mean energy of the middle 80% of its filled states, over all its element's atoms, and its marks are the means around their 10% and 90% points. Its count includes its share of the bonds, so a formally empty shell has one too.", "In our tests against measurement (in arXiv:1505.05245 and arXiv:2007.11150), r²SCAN put the d states of Zn and Cd 1.6 to 3.2 eV too high.", "Energies are from the Fermi level, and states are counted down to −12 eV, or −17 for Nb 4d and Zn 3d. A shell may have gaps between its marks, so its centre is a mean and needn't be a level. Weight in a distant band can pull a mark far out, and the centre too.", "Densities of states are of both spins, and are converged to about 5%, except beside narrow peaks and in dips. Those at the Fermi level are averaged over about 0.1 eV, so beside a steep edge they take in its tail."], "caution": "Some of these results are doubtful; see the notes after them.", "structure": {"cell": {"a": 2.811, "c": 10.055}, "sites": [["Nb", "1a", 0, 0, 0], ["Cu", "1d", 0.5, 0.5, 0.5], ["Cu", "2h", 0.5, 0.5, 0.1888], ["Zn", "2g", 0, 0, 0.3421]], "relaxed_in": "r²SCAN", "starting_structure": "a calculated one from the Alexandria database"}, "values": {"filled_shells": {"Nb 4d": {"electrons_per_atom": 4.5, "centre_eV": -2.12, "lower_mark_eV": -4.5, "upper_mark_eV": -0.3}, "Cu 3d": {"electrons_per_atom": 9.8, "centre_eV": -3.35, "lower_mark_eV": -4.4, "upper_mark_eV": -2.4}, "Zn 3d": {"electrons_per_atom": 10.0, "centre_eV": -7.65, "lower_mark_eV": -8.1, "upper_mark_eV": -7.0}}, "states_at_the_fermi_level_per_eV_per_atom": 0.41, "mean_states_per_eV_per_atom_in_ranges_from_the_fermi_level": {"−1.5 to 0 eV": 0.52, "−0.3 to 0 eV": 0.51, "0 to 0.3 eV": 0.36, "0 to 1.5 eV": 0.31}, "shares_at_the_fermi_level_percent": {"Nb 4d": 43, "Cu 3d": 13, "Zn 3d": 1, "the rest": 43}, "states_at_the_fermi_level_per_eV_per_atom_of_its_element": {"Nb 4d": 1.07, "Cu 3d": 0.11, "Zn 3d": 0.008}}, "ground_state": {"method": "r²SCAN", "program": "our DFT code", "energy_above_hull_meV_per_atom": 58, "magnetic_order": "none"}, "notes_on_the_results": {"notes": ["Within 1.5 eV of the Fermi level the density of states, per eV and atom and averaged over about 0.1 eV, is highest (0.56) at −0.35 eV. Within 1.5 eV of the Fermi level it is lowest (0.18) at the upper end of that range.", "The rest of the states lies in shells that aren't named, such as most elements' outer s, or in no orbital, as between the atoms. At the Fermi level it is so large that the named shells are a poor description. Most metals' empty p shells aren't projected on, so their neighbours' counts and shares take in part of that weight."]}, "run_times": {"this_property": ["Our DFT code, r²SCAN single point with density of states (6 atoms, 676 k-points, 3,703-point k-mesh for the density of states): 34 s on 4 vCPUs (AMD EPYC)."]}}